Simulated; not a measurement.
{"material": "Cr₃Si on AlGaSb₂(110)", "family": "semiconductors under one contact", "design": {"semiconductor": "AlGaSb2", "face": "(110)", "contact": "Cr3Si"}, "name": "Cr₃Si on AlGaSb₂(110)", "semiconductor": "AlGaSb2", "semiconductor_face": "(110)", "contact": "Cr3Si", "contact_structure": "A15", "contact_space_group": "Pm-3n", "spin": "none, so any magnetic order is left out", "terminating_element": null, "segregated_element": null, "method": "Periodic cells of alternating semiconductor and contact, each with two interfaces and its own orientation of the contact, which takes the strain. The learned potential PET-MAD chose each cell's endings and arrangement. Our DFT code then relaxed all but the semiconductor's middle in r²SCAN (PAW, 480 eV). A barrier joins r²SCAN's Fermi level to the bulk's HSE06 band edges through the electrostatic potential in that middle, with spin–orbit coupling in the valence edge. It and the interface energy are means of the cell's two interfaces. The interface energy is against the bulk semiconductor and the strained contact, whose strain energy is the learned potential's, at the chemical potentials given, which are in the middle of any range that is left free, and against the pure element for any added atoms. That with no reservoir has each cell at the potentials that favour it least, of those that the two crystals allow with the difference between the two mixed elements held as given. A relaxation has settled once its forces are under 0.12 eV/Å and the next step promises under 0.03 eV, or once they are under 0.35 eV/Å and two steps have gained under 0.03 eV.", "check_against_measurements": {"summary": "The calculated electron barriers were compared with 84 published values, for cleanly laid metals and a few silicides on 16 semiconductors, and their difference between two semiconductors under one contact was 0.42 eV off (root mean square), or 0.38 eV without two partly finished cases. Diamond, SiC, GaN and ZnO were then set aside, as their barriers had been 0.6 to 1.2 eV off in separate checks of changing the contact, and on the other eleven it was 0.30 eV off, against 0.58 eV for predicting none, with barriers that were 0.16 eV too low on average, and nearly 0.4 eV on ZnS, ZnTe and CdTe. The difference between two contacts on one III–V crystal was worse than predicting none, and so was that between two nitrides or other such compounds on Si or Ge. On Ge, counting a later comparison, six of the seven contacts that were calculated under 0.35 eV measure 0.49 to 0.60. The ordered alloys, InAs, GaSb, AlSb, AlP, BP, BAs, BeTe, CdSe, the polar faces of CdS, compound contacts on any of these but Si and Ge, hole barriers, interface energies and the effect of changing the face are unchecked.", "properties": {"electron barrier": {"bar": "missed, with an error in a change of 0.42 eV, against a bar of 0.40 and 1.50 for predicting no change, once two partly finished cases are counted", "least_change_taken_as_resolved": "0.45 eV"}}, "failed": {"a barrier's change between two contacts on one III–V crystal": "an error in a change of 0.22 eV, against a bar of 0.40 and 0.17 for predicting no change", "a barrier's change between two nitrides or other such compounds on Si or Ge": "an error in a change of 0.36 eV, against a bar of 0.40 and 0.26 for predicting no change"}}, "notes": ["every interface is clean and at 0 K; the search lets the outer 3 to 4 Å of each crystal mix, which for a reactive metal can take up most or all of the contact, as that may be only 11 Å thick", "the search is short and can miss the lowest arrangement, and the barriers have no image lowering or band bending", "the k-mesh is shifted to leave out the zone's centre, so states at a band's very edge aren't sampled; a negative barrier means that the Fermi level lies in the band, and its size is rough", "VASP supplied the band edges' small steps from the k-mesh to the true extrema, and the spin–orbit shift", "the two mixed elements' chemical potentials differ as the energies of formation of AlSb and GaSb do, or as nearly as the contact allows", "AlGaSb₂ is an ordered crystal, which stands for the alloy with equal parts", "a parent compound's calculated gap is 0.2 to 0.4 eV too narrow, so this crystal's is probably narrower than the real alloy's"], "electron_barrier_eV": 0.33, "hole_barrier_eV": 0.52, "hse06_band_gap_eV": 0.85, "interface_energy_J_per_m2": 1.87, "interface_energy_with_no_reservoir_J_per_m2": 2.02, "values_are": "means over the cells", "cells_without_a_result": 0, "barrier_standard_error_eV": 0.18, "barrier_standard_error_is": "from these cells' scatter", "chemical_potentials_against_the_elements_eV": {"Al": -0.3, "Ga": -0.23, "Sb": -0.23, "Cr": -0.23, "Si": -0.7}, "cells": [{"contact_face": "(100)", "contact_strains_percent": [3.2, -2.9], "area_angstrom2": 80.4, "formula": "Al23Cr80Ga18Sb39Si28", "electron_barrier_eV": 0.15, "hole_barrier_eV": 0.7, "interface_energy_J_per_m2": 1.89, "k_mesh": [4, 2, 1], "largest_force_eV_per_angstrom": 0.107, "relaxation_settled": true, "thickest_mixed_layer_angstrom": 0.0, "contact_atoms": 108, "contact_atoms_over_3.6_angstrom_from_the_semiconductors": 76, "structure_from_the_learned_potential": {"lattice_angstrom": [[0.0, 6.152, 0.0], [-13.075, 0.0, 0.0], [-5.461, 3.055, 43.734]], "species": ["Cr", "Cr", "Si", "Cr", "Cr", "Cr", "Cr", "Cr", "Cr", "Si", "Si", "Si", "Cr", "Cr", "Cr", "Cr", "Si", "Cr", "Cr", "Cr", "Cr", "Si", "Cr", "Cr", "Si", "Si", "Cr", "Cr", "Al", "Al", "Al", "Sb", "Al", "Sb", "Sb", "Sb", "Sb", "Ga", "Ga", "Sb", "Ga", "Sb", "Al", "Al", "Sb", "Al", "Sb", "Sb", "Ga", "Sb", "Sb", "Ga", "Ga", "Sb", "Al", "Sb", "Al", "Sb", "Al", "Ga", "Sb", "Ga", "Sb", "Ga", "Sb", "Sb", "Al", "Sb", "Al", "Sb", "Al", "Ga", "Sb", "Ga", "Sb", "Ga", "Sb", "Sb", "Al", "Sb", "Al", "Sb", "Al", "Ga", "Sb", "Ga", "Sb", "Ga", "Sb", "Sb", "Sb", "Al", "Al", "Al", "Sb", "Ga", "Sb", "Ga", "Ga", "Sb", "Sb", "Sb", "Sb", "Al", "Sb", "Al", "Al", "Al", "Cr", "Cr", "Si", "Si", "Cr", "Cr", "Si", "Cr", "Cr", "Cr", "Cr", "Si", "Cr", "Cr", "Cr", "Cr", "Si", "Si", "Si", "Cr", "Cr", "Cr", "Cr", "Cr", "Cr", "Si", "Cr", "Cr", "Cr", "Cr", "Cr", "Cr", "Si", "Si", "Si", "Si", "Cr", "Cr", "Cr", "Cr", "Cr", "Cr", "Cr", "Cr", "Cr", "Cr", "Cr", "Cr", "Si", "Si", "Si", "Si", "Cr", "Cr", "Cr", "Cr", "Cr", "Cr", "Cr", "Cr", "Cr", "Cr", "Cr", "Cr", "Si", "Si", "Si", "Si", "Cr", "Cr", "Cr", "Cr", "Cr", "Cr", "Cr", "Cr", "Cr", "Cr", "Cr", "Cr"], "cartesian_positions_angstrom": [[-1.66, 3.138, -18.527], [0.01, 4.662, -18.509], [-7.366, 0.814, -18.52], [-6.549, 4.652, -18.503], [-8.177, 3.119, -18.496], [-4.908, 0.067, -18.496], [-9.82, 1.566, -18.487], [-3.28, 1.595, -18.487], [-11.452, 0.046, -18.465], [-4.108, 3.905, -18.471], [-0.815, 0.824, -18.455], [-10.632, 3.894, -18.446], [-2.47, 5.456, -17.371], [-8.978, 5.423, -17.343], [-5.737, 2.335, -17.333], [-12.242, 2.351, -17.318], [-0.836, 3.909, -16.385], [-6.475, 0.014, -16.385], [-8.278, 1.578, -16.362], [-9.691, 3.024, -16.331], [-5.029, 4.738, -16.313], [-7.337, 3.858, -16.308], [-3.213, 3.156, -16.293], [-1.675, 1.645, -16.287], [-10.661, 0.775, -16.271], [-4.068, 0.856, -16.274], [-13.032, 0.03, -16.238], [-11.472, 4.623, -16.193], [-2.214, 5.688, -14.887], [-5.889, 2.259, -14.82], [-12.27, 2.262, -14.805], [-9.086, 5.246, -14.655], [-1.886, 2.781, -14.027], [-12.856, 4.799, -13.84], [-4.21, 4.301, -13.753], [-10.97, 1.733, -12.238], [-6.49, 1.55, -12.231], [-8.8, 0.161, -12.122], [-4.353, 6.167, -11.785], [-2.103, 1.448, -11.754], [-12.912, 0.082, -11.6], [-8.716, 4.659, -9.976], [-6.553, 3.068, -9.954], [-10.862, 3.074, -9.9], [-4.389, 4.593, -9.684], [-2.187, 3.108, -9.698], [-13.032, 4.561, -9.618], [-6.576, 1.58, -7.699], [-8.703, 6.113, -7.678], [-10.841, 1.559, -7.68], [-2.182, 1.518, -7.584], [-4.406, 0.043, -7.57], [-13.033, 0.055, -7.55], [-8.716, 4.62, -5.448], [-10.896, 3.076, -5.448], [-4.358, 4.62, -5.448], [-6.537, 3.076, -5.448], [0.0, 4.62, -5.448], [-2.179, 3.076, -5.448], [-8.716, 0.0, -3.269], [-10.896, 1.532, -3.269], [-4.358, 0.0, -3.269], [-6.537, 1.532, -3.269], [0.0, 0.0, -3.269], [-2.179, 1.532, -3.269], [-8.716, 4.62, -1.09], [-10.896, 3.076, -1.09], [-4.358, 4.62, -1.09], [-6.537, 3.076, -1.09], [0.0, 4.62, -1.09], [-2.179, 3.076, -1.09], [-8.716, 0.0, 1.09], [-10.896, 1.532, 1.09], [-4.358, 0.0, 1.09], [-6.537, 1.532, 1.09], [0.0, 0.0, 1.09], [-2.179, 1.532, 1.09], [-8.716, 4.62, 3.269], [-10.896, 3.076, 3.269], [-4.358, 4.62, 3.269], [-6.537, 3.076, 3.269], [0.0, 4.62, 3.269], [-2.179, 3.076, 3.269], [-8.716, 0.0, 5.448], [-10.896, 1.532, 5.448], [-4.358, 0.0, 5.448], [-6.537, 1.532, 5.448], [0.0, 0.0, 5.448], [-2.179, 1.532, 5.448], [-8.672, 4.514, 7.493], [-0.053, 4.555, 7.545], [-10.916, 3.096, 7.569], [-6.488, 3.028, 7.687], [-2.225, 3.02, 7.716], [-4.366, 4.649, 7.738], [-8.55, 0.074, 9.438], [-10.834, 1.408, 9.597], [-0.02, 6.139, 9.635], [-4.445, 0.116, 9.918], [-2.156, 1.53, 10.034], [-6.594, 1.712, 10.051], [-12.952, 4.261, 11.59], [-8.508, 4.778, 11.669], [-10.607, 2.756, 11.859], [-4.744, 5.22, 12.475], [-7.919, 2.24, 12.636], [-1.567, 2.216, 12.641], [-10.948, 5.655, 12.719], [-7.127, 4.602, 14.03], [-8.685, 6.159, 14.075], [-12.797, 0.834, 14.106], [-6.312, 0.757, 14.103], [-10.401, 1.623, 14.119], [-11.939, 3.134, 14.127], [-2.99, 3.839, 14.131], [-0.68, 4.715, 14.147], [-5.346, 3.006, 14.164], [-3.929, 1.561, 14.189], [-2.13, 6.146, 14.213], [-9.562, 3.884, 14.218], [-7.895, 2.33, 15.152], [-1.391, 2.314, 15.164], [-4.631, 5.4, 15.175], [-11.196, 5.432, 15.201], [-6.286, 3.872, 16.282], [-9.543, 0.802, 16.288], [-12.837, 3.883, 16.304], [-7.105, 0.024, 16.299], [-12.008, 1.574, 16.317], [-5.471, 1.547, 16.32], [-0.564, 0.046, 16.328], [-3.83, 3.1, 16.328], [-2.204, 4.632, 16.335], [-3.022, 0.793, 16.35], [-8.716, 4.642, 16.339], [-10.388, 3.116, 16.359], [-4.656, 5.397, 17.4], [-1.378, 2.336, 17.397], [-11.187, 5.416, 17.403], [-7.911, 2.335, 17.389], [-3.017, 3.868, 18.557], [-12.82, 0.801, 18.551], [-9.546, 3.875, 18.556], [-6.286, 0.79, 18.544], [-3.844, 1.555, 18.56], [-0.572, 4.637, 18.55], [-10.372, 1.56, 18.541], [-7.103, 4.63, 18.539], [-2.193, 0.03, 18.561], [-11.999, 3.115, 18.546], [-8.728, 0.037, 18.538], [-5.464, 3.107, 18.542], [-4.651, 5.408, 19.681], [-1.383, 2.332, 19.68], [-11.186, 5.412, 19.679], [-7.914, 2.333, 19.674], [-3.017, 0.794, 20.792], [-12.822, 3.872, 20.78], [-9.55, 0.798, 20.778], [-6.283, 3.872, 20.783], [-2.192, 4.633, 20.787], [-11.995, 1.559, 20.781], [-8.725, 4.637, 20.782], [-5.459, 1.559, 20.783], [-0.573, 0.031, 20.785], [-10.377, 3.109, 20.782], [-7.108, 0.033, 20.782], [-3.842, 3.107, 20.789], [-4.649, 5.407, 21.894], [-1.383, 2.332, 21.889], [-11.186, 5.41, 21.886], [-7.918, 2.335, 21.884], [-3.019, 3.866, 23.024], [-12.822, 0.792, 23.01], [-9.551, 3.877, 23.013], [-6.279, 0.799, 23.009], [-3.837, 1.554, 23.031], [-0.576, 4.632, 23.01], [-10.377, 1.561, 23.015], [-7.104, 4.637, 23.026], [-2.197, 0.03, 23.032], [-11.998, 3.105, 23.009], [-8.731, 0.04, 23.021], [-5.462, 3.113, 23.031], [-4.644, 5.412, 24.179], [-1.388, 2.321, 24.168], [-11.182, 5.412, 24.168], [-7.918, 2.34, 24.162]]}, "structure_relaxed_in_r2scan": {"lattice_angstrom": [[0.0, 6.152, 0.0], [-13.075, 0.0, 0.0], [-5.429, 3.058, 43.768]], "species": ["Cr", "Cr", "Si", "Cr", "Cr", "Cr", "Cr", "Cr", "Cr", "Si", "Si", "Si", "Cr", "Cr", "Cr", "Cr", "Si", "Cr", "Cr", "Cr", "Cr", "Si", "Cr", "Cr", "Si", "Si", "Cr", "Cr", "Al", "Al", "Al", "Sb", "Al", "Sb", "Sb", "Sb", "Sb", "Ga", "Ga", "Sb", "Ga", "Sb", "Al", "Al", "Sb", "Al", "Sb", "Sb", "Ga", "Sb", "Sb", "Ga", "Ga", "Sb", "Al", "Sb", "Al", "Sb", "Al", "Ga", "Sb", "Ga", "Sb", "Ga", "Sb", "Sb", "Al", "Sb", "Al", "Sb", "Al", "Ga", "Sb", "Ga", "Sb", "Ga", "Sb", "Sb", "Al", "Sb", "Al", "Sb", "Al", "Ga", "Sb", "Ga", "Sb", "Ga", "Sb", "Sb", "Sb", "Al", "Al", "Al", "Sb", "Ga", "Sb", "Ga", "Ga", "Sb", "Sb", "Sb", "Sb", "Al", "Sb", "Al", "Al", "Al", "Cr", "Cr", "Si", "Si", "Cr", "Cr", "Si", "Cr", "Cr", "Cr", "Cr", "Si", "Cr", "Cr", "Cr", "Cr", "Si", "Si", "Si", "Cr", "Cr", "Cr", "Cr", "Cr", "Cr", "Si", "Cr", "Cr", "Cr", "Cr", "Cr", "Cr", "Si", "Si", "Si", "Si", "Cr", "Cr", "Cr", "Cr", "Cr", "Cr", "Cr", "Cr", "Cr", "Cr", "Cr", "Cr", "Si", "Si", "Si", "Si", "Cr", "Cr", "Cr", "Cr", "Cr", "Cr", "Cr", "Cr", "Cr", "Cr", "Cr", "Cr", "Si", "Si", "Si", "Si", "Cr", "Cr", "Cr", "Cr", "Cr", "Cr", "Cr", "Cr", "Cr", "Cr", "Cr", "Cr"], "cartesian_positions_angstrom": [[-1.712, 3.141, -18.538], [-0.04, 4.692, -18.522], [-7.414, 0.825, -18.54], [-6.598, 4.669, -18.528], [-8.232, 3.12, -18.531], [-4.963, 0.054, -18.517], [-9.866, 1.602, -18.517], [-3.329, 1.611, -18.492], [-11.508, 0.063, -18.477], [-4.159, 3.908, -18.503], [-0.869, 0.834, -18.478], [-10.684, 3.918, -18.472], [-2.536, 5.458, -17.369], [-9.035, 5.436, -17.36], [-5.78, 2.345, -17.357], [-12.299, 2.368, -17.326], [-0.868, 3.919, -16.415], [-6.578, 0.03, -16.383], [-8.275, 1.541, -16.352], [-9.779, 3.09, -16.334], [-5.058, 4.693, -16.318], [-7.406, 3.856, -16.33], [-3.29, 3.198, -16.283], [-1.711, 1.645, -16.305], [-10.67, 0.816, -16.296], [-4.145, 0.849, -16.294], [-13.096, 0.071, -16.225], [-11.472, 4.652, -16.162], [-2.276, 5.673, -14.912], [-6.007, 2.23, -14.862], [-12.156, 2.304, -14.81], [-9.111, 5.243, -14.666], [-1.864, 2.796, -14.046], [-12.9, 4.799, -13.825], [-4.241, 4.227, -13.746], [-10.94, 1.73, -12.23], [-6.506, 1.54, -12.248], [-8.793, 0.129, -12.093], [-4.338, 6.189, -11.849], [-2.091, 1.472, -11.772], [-12.906, 0.11, -11.598], [-8.705, 4.646, -9.939], [-6.54, 3.055, -9.964], [-10.854, 3.063, -9.89], [-4.377, 4.608, -9.732], [-2.175, 3.116, -9.701], [-13.022, 4.57, -9.63], [-6.56, 1.574, -7.696], [-8.692, 6.12, -7.672], [-10.843, 1.547, -7.667], [-2.184, 1.513, -7.586], [-4.397, 0.025, -7.594], [-13.035, 0.048, -7.558], [-8.716, 4.62, -5.448], [-10.896, 3.076, -5.448], [-4.358, 4.62, -5.448], [-6.537, 3.076, -5.448], [0.0, 4.62, -5.448], [-2.179, 3.076, -5.448], [-8.716, 0.0, -3.269], [-10.896, 1.532, -3.269], [-4.358, 0.0, -3.269], [-6.537, 1.532, -3.269], [0.0, 0.0, -3.269], [-2.179, 1.532, -3.269], [-8.716, 4.62, -1.09], [-10.896, 3.076, -1.09], [-4.358, 4.62, -1.09], [-6.537, 3.076, -1.09], [0.0, 4.62, -1.09], [-2.179, 3.076, -1.09], [-8.716, 0.0, 1.09], [-10.896, 1.532, 1.09], [-4.358, 0.0, 1.09], [-6.537, 1.532, 1.09], [0.0, 0.0, 1.09], [-2.179, 1.532, 1.09], [-8.716, 4.62, 3.269], [-10.896, 3.076, 3.269], [-4.358, 4.62, 3.269], [-6.537, 3.076, 3.269], [0.0, 4.62, 3.269], [-2.179, 3.076, 3.269], [-8.716, 0.0, 5.448], [-10.896, 1.532, 5.448], [-4.358, 0.0, 5.448], [-6.537, 1.532, 5.448], [0.0, 0.0, 5.448], [-2.179, 1.532, 5.448], [-8.658, 4.532, 7.499], [-0.034, 4.585, 7.575], [-10.902, 3.111, 7.57], [-6.479, 3.031, 7.685], [-2.198, 3.017, 7.728], [-4.347, 4.641, 7.711], [-8.537, 0.105, 9.434], [-10.813, 1.44, 9.613], [0.004, 6.169, 9.689], [-4.427, 0.092, 9.896], [-2.16, 1.533, 10.05], [-6.559, 1.713, 10.043], [-12.953, 4.202, 11.573], [-8.527, 4.784, 11.651], [-10.567, 2.782, 11.871], [-4.741, 5.225, 12.488], [-7.779, 2.289, 12.635], [-1.652, 2.204, 12.677], [-10.98, 5.65, 12.738], [-7.1, 4.636, 13.986], [-8.719, 6.205, 14.052], [-12.846, 0.833, 14.114], [-6.295, 0.797, 14.123], [-10.414, 1.629, 14.13], [-11.987, 3.18, 14.108], [-3.034, 3.838, 14.155], [-0.686, 4.679, 14.144], [-5.403, 3.071, 14.16], [-3.905, 1.525, 14.173], [-2.199, 6.162, 14.202], [-9.567, 3.901, 14.241], [-7.924, 2.349, 15.152], [-1.403, 2.329, 15.179], [-4.659, 5.419, 15.187], [-11.235, 5.442, 15.192], [-6.308, 3.899, 16.297], [-9.568, 0.816, 16.303], [-12.859, 3.89, 16.326], [-7.131, 0.046, 16.304], [-12.028, 1.593, 16.313], [-5.49, 1.584, 16.343], [-0.589, 0.036, 16.34], [-3.857, 3.104, 16.357], [-2.224, 4.652, 16.351], [-3.038, 0.808, 16.361], [-8.738, 4.673, 16.346], [-10.41, 3.123, 16.362], [-4.679, 5.422, 17.402], [-1.404, 2.348, 17.404], [-11.205, 5.429, 17.398], [-7.937, 2.361, 17.381], [-3.038, 3.888, 18.57], [-12.841, 0.815, 18.554], [-9.568, 3.89, 18.562], [-6.313, 0.813, 18.555], [-3.862, 1.578, 18.574], [-0.587, 4.655, 18.568], [-10.389, 1.58, 18.548], [-7.117, 4.656, 18.555], [-2.222, 0.046, 18.573], [-12.026, 3.126, 18.562], [-8.757, 0.05, 18.549], [-5.493, 3.125, 18.555], [-4.673, 5.426, 19.693], [-1.403, 2.349, 19.692], [-11.207, 5.428, 19.684], [-7.939, 2.353, 19.684], [-3.038, 0.811, 20.803], [-12.843, 3.889, 20.795], [-9.572, 0.814, 20.788], [-6.305, 3.888, 20.796], [-2.219, 4.654, 20.804], [-12.021, 1.578, 20.791], [-8.751, 4.656, 20.791], [-5.486, 1.579, 20.796], [-0.589, 0.047, 20.796], [-10.393, 3.123, 20.79], [-7.125, 0.046, 20.799], [-3.859, 3.122, 20.799], [-4.674, 5.426, 21.908], [-1.405, 2.351, 21.904], [-11.205, 5.427, 21.898], [-7.938, 2.351, 21.902], [-3.045, 3.888, 23.042], [-12.843, 0.81, 23.023], [-9.57, 3.891, 23.032], [-6.3, 0.815, 23.028], [-3.85, 1.58, 23.038], [-0.591, 4.654, 23.022], [-10.39, 1.578, 23.021], [-7.121, 4.656, 23.04], [-2.225, 0.047, 23.04], [-12.025, 3.121, 23.018], [-8.756, 0.051, 23.027], [-5.49, 3.127, 23.043], [-4.67, 5.437, 24.212], [-1.409, 2.344, 24.191], [-11.205, 5.423, 24.186], [-7.935, 2.353, 24.192]]}}, {"contact_face": "(110)", "contact_strains_percent": [-2.7, -2.9], "area_angstrom2": 53.6, "formula": "Al12Cr52Ga13Sb24Si16", "electron_barrier_eV": 0.5, "hole_barrier_eV": 0.34, "interface_energy_J_per_m2": 1.84, "k_mesh": [4, 4, 1], "largest_force_eV_per_angstrom": 0.103, "relaxation_settled": true, "thickest_mixed_layer_angstrom": 0.0, "contact_atoms": 68, "contact_atoms_over_3.6_angstrom_from_the_semiconductors": 44, "structure_from_the_learned_potential": {"lattice_angstrom": [[4.358, 6.152, 0.0], [-4.358, 6.152, 0.0], [0.107, -1.111, 40.094]], "species": ["Cr", "Cr", "Cr", "Cr", "Si", "Si", "Si", "Si", "Cr", "Cr", "Cr", "Cr", "Cr", "Cr", "Cr", "Cr", "Cr", "Cr", "Cr", "Cr", "Ga", "Ga", "Sb", "Sb", "Sb", "Sb", "Al", "Al", "Sb", "Ga", "Sb", "Ga", "Sb", "Al", "Sb", "Al", "Ga", "Sb", "Ga", "Sb", "Sb", "Al", "Sb", "Al", "Ga", "Sb", "Ga", "Sb", "Sb", "Al", "Sb", "Al", "Ga", "Sb", "Ga", "Sb", "Sb", "Sb", "Al", "Al", "Ga", "Ga", "Sb", "Sb", "Sb", "Sb", "Al", "Al", "Ga", "Cr", "Cr", "Cr", "Cr", "Si", "Si", "Si", "Si", "Cr", "Cr", "Cr", "Cr", "Cr", "Cr", "Cr", "Cr", "Cr", "Cr", "Cr", "Cr", "Si", "Si", "Si", "Si", "Cr", "Cr", "Cr", "Cr", "Cr", "Cr", "Cr", "Cr", "Cr", "Cr", "Cr", "Cr", "Si", "Si", "Si", "Si", "Cr", "Cr", "Cr", "Cr", "Cr", "Cr", "Cr", "Cr"], "cartesian_positions_angstrom": [[-2.184, 8.978, -16.669], [2.175, 8.978, -16.669], [-0.004, 4.351, -16.664], [-0.005, 10.503, -16.664], [-2.185, 5.134, -15.874], [2.174, 5.134, -15.874], [-0.005, 2.042, -15.872], [-0.005, 8.194, -15.872], [2.174, 7.406, -14.989], [-2.185, 7.406, -14.989], [-0.006, 12.067, -14.963], [-0.006, 5.915, -14.964], [1.086, 3.594, -14.289], [1.086, 9.746, -14.289], [-1.094, 3.594, -14.289], [-1.094, 9.746, -14.289], [-2.18, 5.86, -13.526], [2.178, 5.86, -13.526], [-0.003, 7.526, -13.504], [-0.003, 1.374, -13.504], [-0.002, 5.124, -12.436], [-0.002, 11.277, -12.436], [-2.184, 8.21, -12.2], [2.174, 8.21, -12.2], [0.003, 10.786, -9.787], [0.002, 4.633, -9.786], [-2.178, 3.13, -9.718], [2.181, 3.131, -9.717], [2.181, 7.678, -7.617], [4.359, 6.175, -7.612], [-2.177, 7.678, -7.617], [0.002, 6.175, -7.612], [0.0, 10.772, -5.448], [2.179, 3.076, -5.448], [0.0, 4.62, -5.448], [-2.179, 3.076, -5.448], [4.358, 6.152, -3.269], [-2.179, 7.684, -3.269], [0.0, 6.152, -3.269], [2.179, 7.684, -3.269], [0.0, 10.772, -1.09], [2.179, 3.076, -1.09], [0.0, 4.62, -1.09], [-2.179, 3.076, -1.09], [4.358, 6.152, 1.09], [-2.179, 7.684, 1.09], [0.0, 6.152, 1.09], [2.179, 7.684, 1.09], [0.0, 10.772, 3.269], [2.179, 3.076, 3.269], [0.0, 4.62, 3.269], [-2.179, 3.076, 3.269], [4.358, 6.152, 5.448], [-2.179, 7.684, 5.448], [0.0, 6.152, 5.448], [2.179, 7.684, 5.448], [-0.004, 4.533, 7.536], [0.002, 10.756, 7.576], [2.155, 9.186, 7.676], [-2.158, 9.186, 7.697], [-0.006, 6.171, 9.568], [0.002, 0.111, 9.625], [2.137, 7.714, 9.926], [-2.14, 7.726, 9.976], [0.107, 10.833, 11.794], [0.263, 4.676, 11.818], [1.202, 8.383, 12.623], [-1.48, 8.616, 12.635], [-0.55, 2.283, 12.864], [-2.086, 4.821, 13.694], [2.333, 4.878, 13.707], [0.076, 6.322, 13.831], [-4.284, 6.212, 13.889], [-2.119, 7.06, 14.581], [2.272, 7.06, 14.616], [0.104, 10.142, 14.663], [0.139, 4.066, 14.68], [-2.06, 3.274, 15.309], [-2.065, 9.429, 15.343], [0.087, 7.819, 15.408], [0.094, 1.688, 15.418], [-1.007, 5.56, 16.229], [-3.159, 5.543, 16.23], [3.365, 5.546, 16.247], [1.207, 5.56, 16.248], [-2.077, 7.855, 16.987], [2.279, 7.857, 16.999], [0.102, 3.256, 17.019], [0.107, 9.41, 17.028], [0.104, 0.944, 17.818], [0.1, 7.097, 17.819], [2.28, 4.002, 17.812], [-2.074, 4.005, 17.804], [2.282, 6.329, 18.629], [-2.077, 6.325, 18.629], [0.103, 10.933, 18.631], [0.102, 4.785, 18.63], [1.193, 8.63, 19.429], [1.191, 2.476, 19.429], [-0.989, 8.629, 19.428], [-0.988, 2.478, 19.428], [2.282, 4.784, 20.222], [-2.077, 4.784, 20.219], [-4.256, 6.326, 20.226], [0.103, 6.325, 20.224], [0.103, 10.171, 21.033], [0.102, 4.02, 21.032], [-2.077, 7.089, 21.032], [2.281, 7.09, 21.033], [-2.077, 9.395, 21.842], [-2.076, 3.243, 21.843], [0.102, 7.866, 21.846], [0.102, 1.713, 21.846], [1.19, 5.552, 22.644], [-3.168, 5.552, 22.644], [-0.987, 5.553, 22.644], [3.371, 5.553, 22.644]]}, "structure_relaxed_in_r2scan": {"lattice_angstrom": [[4.358, 6.152, 0.0], [-4.358, 6.152, 0.0], [0.105, -1.118, 40.1]], "species": ["Cr", "Cr", "Cr", "Cr", "Si", "Si", "Si", "Si", "Cr", "Cr", "Cr", "Cr", "Cr", "Cr", "Cr", "Cr", "Cr", "Cr", "Cr", "Cr", "Ga", "Ga", "Sb", "Sb", "Sb", "Sb", "Al", "Al", "Sb", "Ga", "Sb", "Ga", "Sb", "Al", "Sb", "Al", "Ga", "Sb", "Ga", "Sb", "Sb", "Al", "Sb", "Al", "Ga", "Sb", "Ga", "Sb", "Sb", "Al", "Sb", "Al", "Ga", "Sb", "Ga", "Sb", "Sb", "Sb", "Al", "Al", "Ga", "Ga", "Sb", "Sb", "Sb", "Sb", "Al", "Al", "Ga", "Cr", "Cr", "Cr", "Cr", "Si", "Si", "Si", "Si", "Cr", "Cr", "Cr", "Cr", "Cr", "Cr", "Cr", "Cr", "Cr", "Cr", "Cr", "Cr", "Si", "Si", "Si", "Si", "Cr", "Cr", "Cr", "Cr", "Cr", "Cr", "Cr", "Cr", "Cr", "Cr", "Cr", "Cr", "Si", "Si", "Si", "Si", "Cr", "Cr", "Cr", "Cr", "Cr", "Cr", "Cr", "Cr"], "cartesian_positions_angstrom": [[-2.182, 8.991, -16.65], [2.177, 8.991, -16.65], [-0.003, 4.382, -16.661], [-0.002, 10.534, -16.661], [-2.182, 5.143, -15.841], [2.177, 5.143, -15.84], [-0.003, 2.07, -15.836], [-0.002, 8.222, -15.835], [2.176, 7.419, -14.971], [-2.182, 7.419, -14.97], [-0.002, 12.098, -14.963], [-0.002, 5.946, -14.964], [1.048, 3.628, -14.252], [1.049, 9.781, -14.252], [-1.054, 3.629, -14.252], [-1.054, 9.781, -14.252], [-2.182, 5.895, -13.499], [2.178, 5.895, -13.498], [-0.003, 7.479, -13.478], [-0.003, 1.328, -13.478], [-0.002, 5.147, -12.407], [-0.003, 11.297, -12.407], [-2.182, 8.272, -12.191], [2.175, 8.273, -12.191], [0.0, 10.772, -9.774], [0.0, 4.62, -9.775], [-2.179, 3.125, -9.684], [2.179, 3.126, -9.684], [2.178, 7.656, -7.6], [4.358, 6.158, -7.617], [-2.18, 7.656, -7.6], [-0.0, 6.158, -7.617], [0.0, 10.772, -5.448], [2.179, 3.076, -5.448], [0.0, 4.62, -5.448], [-2.179, 3.076, -5.448], [4.358, 6.152, -3.269], [-2.179, 7.684, -3.269], [0.0, 6.152, -3.269], [2.179, 7.684, -3.269], [0.0, 10.772, -1.09], [2.179, 3.076, -1.09], [0.0, 4.62, -1.09], [-2.179, 3.076, -1.09], [4.358, 6.152, 1.09], [-2.179, 7.684, 1.09], [0.0, 6.152, 1.09], [2.179, 7.684, 1.09], [0.0, 10.772, 3.269], [2.179, 3.076, 3.269], [0.0, 4.62, 3.269], [-2.179, 3.076, 3.269], [4.358, 6.152, 5.448], [-2.179, 7.684, 5.448], [0.0, 6.152, 5.448], [2.179, 7.684, 5.448], [0.005, 4.533, 7.536], [0.0, 10.751, 7.573], [2.162, 9.181, 7.683], [-2.157, 9.168, 7.705], [-0.007, 6.174, 9.562], [0.002, 0.117, 9.609], [2.138, 7.72, 9.966], [-2.134, 7.719, 10.007], [0.079, 10.841, 11.784], [0.212, 4.681, 11.815], [1.229, 8.421, 12.662], [-1.459, 8.563, 12.665], [-0.5, 2.257, 12.834], [-2.11, 4.859, 13.635], [2.31, 4.876, 13.659], [0.074, 6.347, 13.824], [-4.263, 6.209, 13.879], [-2.116, 7.064, 14.604], [2.285, 7.053, 14.603], [0.101, 10.152, 14.656], [0.125, 4.069, 14.639], [-2.063, 3.286, 15.248], [-2.075, 9.457, 15.287], [0.097, 7.844, 15.367], [0.102, 1.707, 15.386], [-0.998, 5.556, 16.206], [-3.158, 5.541, 16.224], [3.366, 5.547, 16.224], [1.199, 5.563, 16.218], [-2.074, 7.881, 16.982], [2.28, 7.882, 16.982], [0.103, 3.259, 17.01], [0.104, 9.407, 17.017], [0.102, 0.949, 17.802], [0.102, 7.102, 17.806], [2.28, 4.023, 17.802], [-2.072, 4.019, 17.798], [2.281, 6.345, 18.614], [-2.077, 6.343, 18.615], [0.104, 10.941, 18.624], [0.102, 4.793, 18.622], [1.194, 8.644, 19.429], [1.192, 2.489, 19.429], [-0.989, 8.644, 19.43], [-0.987, 2.489, 19.427], [2.283, 4.796, 20.215], [-2.078, 4.796, 20.215], [-4.256, 6.333, 20.218], [0.102, 6.333, 20.218], [0.102, 10.185, 21.04], [0.102, 4.034, 21.038], [-2.076, 7.099, 21.042], [2.281, 7.101, 21.041], [-2.077, 9.405, 21.86], [-2.076, 3.254, 21.86], [0.102, 7.882, 21.856], [0.103, 1.73, 21.854], [1.194, 5.566, 22.67], [-3.165, 5.566, 22.67], [-0.988, 5.566, 22.67], [3.37, 5.566, 22.669]]}}], "notes_on_the_results": {"notes": ["the search could add or remove atoms at the chemical potentials given, as if from a reservoir, and the interface energy includes what that gained; had the two crystals been their only source, with pure elements left over or the alloy's proportions shifted, the same cells would give 2.02 J/m², or less if those elements reacted in turn"]}, "run_times": ["structure search with the learned potential PET-MAD, 3 runs (117 to 188 atoms): 535 to 1,782 s each on 16 vCPUs (AMD EPYC, Intel Xeon).", "r²SCAN relaxation in our DFT code, 2 runs (117 to 188 atoms): 121 to 480 s each on 16 vCPUs (AMD EPYC).", "r²SCAN single point in our DFT code (188 atoms): 758 s on 60 vCPUs (Intel Xeon).", "r²SCAN single point in our DFT code (117 atoms): 140 s on 16 vCPUs (AMD EPYC)."]}